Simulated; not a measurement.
{"formula": "InTe", "space_group": "R3m", "property": "doping limits", "method": {"name": "r²SCAN+rVV10 supercells of the charged native defects, at one k-point, corrected for their size, and set against HSE06's band edges", "program": "VASP 6.6.1, with our DFT code for the band edges and the permittivity, and pydefect 0.10.1 for the correction", "known_error": "Where two crystals' limits differed by 0.75 eV or more, the one with the lower value had reached the higher measured carrier density in 26 of 26 p-type pairs, mostly against three oxides, and 36 of 47 n-type ones, and in wide gaps the limits can be too hopeful by 0.7 eV or more."}, "notes": ["The limits are from vacancies of In and Te; the vacancy of a whole In₂ group; interstitial In and Te; the antisites In on Te and Te on In. Net charges are in brackets, with any spin. The elements' usual charges are no guide here, so each is taken with its electrons paired at growing charges of both signs, up to one that is too great for it, and beyond 4 only as far as its ions' full charges lead. Unpaired electrons are tried where one of those states has a level for them. A listed state needn't be the defect's stable one anywhere in the gap, and at a high charge may include carriers that the host traps beside it. A defect that rebuilds its bonds in a way that wasn't calculated may cost less, which would make a limit too hopeful. No group was calculated as an interstitial. The supercell has 48 atoms, and its images lie 12.6 Å apart. There, at one mean-value k-point, away from Γ, VASP relaxed 108 defect structures with PBEsol, and then, with r²SCAN+rVV10, each defect's best at each charge that it held. A relaxation stops, often at its first step in the second functional, once it is predicted to gain under 4 meV more in the first or 8 meV in the second, and that gain is counted. One that runs out of steps may have up to 50 meV left. The size correction (after Kumagai and Oba) uses a static permittivity of 8.7 to 11.7 by axis.", "A limit is the Fermi level at which the first of these native defects costs nothing, and says nothing of whether a dopant dissolves or is shallow.", "The remaining notes are on the crystal's structure and ground state.", "Without spin–orbit coupling, a narrow gap in r²SCAN+rVV10 of a compound of Sb, Te, Hg or Tl can be too wide as well as too narrow."], "structure": {"cell": {"a": 4.312, "c": 26.659}, "sites": [["In", "3a", 0, 0, 0], ["In", "3a", 0, 0, 0.1042], ["Te", "3a", 0, 0, 0.2816], ["Te", "3a", 0, 0, 0.4894]], "relaxed_in": "r²SCAN+rVV10", "starting_structure": "a calculated one from the Open Quantum Materials Database"}, "values": {"host_band_gap_eV": 1.02, "p_type_limit_above_valence_band_eV": -0.97, "n_type_limit_below_conduction_band_eV": null, "growth_for_these_limits": "the best for each doping"}, "ground_state": {"method": "r²SCAN+rVV10", "program": "our DFT code", "energy_above_hull_meV_per_atom": 0, "magnetic_order": "none"}, "notes_on_the_results": {"notes": ["Aligned by the mean electrostatic potential, HSE06's valence-band top lies 0.15 eV below r²SCAN+rVV10's, and its conduction-band bottom 0.16 eV above r²SCAN+rVV10's, whose gap is 0.70 eV with the supercell's settings. These values leave out spin–orbit coupling, which narrows the ground state's gap by 0.10 eV. The chemical potentials are bounded by the crystal's competing phases, calculated in our DFT code with r²SCAN+rVV10 at 0 K. Any lower form of its own formula is ignored.", "p-type limit: −0.97 eV, counted from the valence-band top into the gap, and so inside the band. Only with the Fermi level there would interstitial In (+) cost nothing. This is in the growth that favours p-type doping most, with chemical potentials, counted from the elements at 0 K, of −0.52 eV for In and −0.36 eV for Te, in equilibrium with solid In₇Te₁₀ from the Materials Project.", "In that growth, with the Fermi level at the valence-band top, the formation energies, in the order in which the donors would pin it, are 0.97 eV for interstitial In (+), 4.63 eV for interstitial Te (4+), 3.69 eV for interstitial In (3+), 2.51 eV for interstitial Te (2+), 3.83 eV for interstitial Te (3+, spin 1/2), 3.15 eV for interstitial In (2+, spin 1/2), 2.20 eV for Te on In (+), 2.47 eV for interstitial Te (+, spin 1/2) and 2.76 eV for In on Te (+). Where a defect costs more at a greater charge, by these energies it never takes that charge with the Fermi level in the gap. Interstitial In (+) has 6 Te at 3.06 to 3.21 Å and 1 In at 3.49 Å.", "n-type limit: not settled, since the whole cell rearranged around the In₂ vacancy (6−) and one form of interstitial In (3−), which might pin first. The structures that did settle put it at −0.27 eV or more, counted from the conduction-band bottom into the gap. Only with the Fermi level at that value would the In vacancy (3−), In on Te (3−) and the Te vacancy (2−) cost nothing. This is with chemical potentials, counted from the elements at 0 K, of −0.03 eV for In and −0.85 eV for Te.", "In that growth, with the Fermi level at the conduction-band bottom, the formation energies, in the order in which the acceptors would pin it, are 0.81 eV for the In vacancy (3−), 0.81 eV for In on Te (3−), 0.55 eV for the Te vacancy (2−), 1.04 eV for the Te vacancy (3−, spin 1/2), 0.75 eV for the In vacancy (2−, spin 1/2), 1.56 eV for the Te vacancy (4−), 0.93 eV for In on Te (2−, spin 1/2), 1.87 eV for the In₂ vacancy (4−), 1.61 eV for Te on In (3−), 2.98 eV for Te on In (5−), 2.53 eV for Te on In (4−, spin 1/2), 2.08 eV for interstitial In (3−), 2.13 eV for interstitial Te (3−, spin 1/2), 1.48 eV for interstitial Te (2−), 0.77 eV for In on Te (−), 3.11 eV for interstitial In (4−, spin 1/2), 0.81 eV for the In vacancy (−), 3.32 eV for interstitial Te (4−), 0.92 eV for the Te vacancy (−, spin 1/2), 1.89 eV for Te on In (2−, spin 1/2), 1.14 eV for interstitial In (−), 2.02 eV for interstitial Te (−, spin 1/2) and 2.16 eV for Te on In (−). Where a defect costs more at a greater charge, by these energies it never takes that charge with the Fermi level in the gap. Around the In vacancy (3−), one In atom nearby moves 1.4 Å, to lie between two empty sites, and then has 6 Te at 3.45 to 3.58 Å.", "The In vacancy (+), the Te vacancy (2+), the Te vacancy (+), the In₂ vacancy (2+), the In₂ vacancy (+), In on Te (3+), In on Te (2+), Te on In (3+), Te on In (2+) and the In₂ vacancy (2−) are left out, since each doesn't hold that charge here, and takes electrons from the valence band or from distant atoms. Interstitial In (2−) is left out, since it doesn't hold that charge here, and gives electrons to the conduction band or to distant atoms. Whether a defect holds a charge was tested only in PBEsol or r²SCAN, so a state that is left out might be held with the Fermi level between r²SCAN's band edge and HSE06's. The p-type limit lies beyond r²SCAN's own band edge, so such a state could pin the Fermi level sooner. A hole or an electron in a wide orbital that is made of a band's own states is taken to move with that band's edge from r²SCAN to HSE06. The formation energies above include that change, which is 0.15 eV for interstitial Te (3+, spin 1/2), 0.30 eV for In on Te (+), 0.16 eV for interstitial In (4−, spin 1/2), 0.16 eV for interstitial Te (3−, spin 1/2) and 0.15 eV for In on Te (2−, spin 1/2). Far inside a band, a charge state that wasn't calculated can form first. So may one that the defect doesn't hold at the band's edge. Such a limit can therefore be too hopeful, by up to about 1 eV."]}, "run_times": {"this_property": ["Our DFT code, r²SCAN single point, 2 runs (4 atoms): 6 s (81 k-points) and 9 s (338 k-points) on 4 vCPUs (AMD EPYC).", "Our DFT code, r²SCAN single point with band energies, 2 runs (4 atoms, 196 k-points): 8 s (bands at 9 k-points) and 13 s (bands at 88 k-points) on 4 vCPUs (AMD EPYC).", "Our DFT code, HSE06 single point with band energies (4 atoms, 100 k-points, bands at 2 k-points): 32 s on 16 vCPUs (AMD EPYC).", "Our DFT code, r²SCAN single point with band energies (4 atoms, 196 k-points, bands at 4 k-points): 9 s on 4 vCPUs (Intel Xeon).", "Our DFT code, r²SCAN DFPT Γ-point phonons, permittivity and Born charges with their ground state (4 atoms, 338 k-points, further k-points of its own for the field's response): 52 s on 16 vCPUs (AMD EPYC).", "pydefect, finite-size charge corrections, 141 runs: 1 to 4 s each on 4 vCPUs, summing to 6.0 min.", "Its runs, timed or not, include those on the perfect crystal, and any on an element, but not those behind its hull of competing phases."]}}